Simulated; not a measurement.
{"material": "amorphous SiO₂/largely crystalline HfO₂ with an oxide layer of Tl, at 10.9×10¹⁴ cations/cm²", "family": "thinner and thicker dipole layers between amorphous silica and largely crystalline hafnia", "design": {"dopant": "Tl", "codopant": null, "share": 50, "cations": 12}, "added_cations_1e14_per_cm2": {"Tl": 10.88}, "method": "Learned potentials made this structure. NEP89 quenched the two films, and PET-MAD relaxed them, and then, with every mass set to 25 u, melted the middle of the stack at 5000 K, held it at 3200 K for 4.5 ps, cooled it to 1400 K in 9 ps and then to 100 K, and relaxed it. r²SCAN at 500 eV (PAW, Γ point, dipole correction) then relaxed it for up to 12 steps, towards 0.12 eV/Å. Atoms tagged 0 stayed where the potentials put them, and those tagged 2 moved as one body. The undoped stacks' and crystalline oxides' values were calculated beforehand in the DFT code, with the same PAW files. A threshold shift is the vacuum step of a blank, which is the same stack with a layer of HfO₂, less this stack's. The blank's layer has as many cations as this one. What HSE06 adds to the blank is taken from a blank with eight. No cell was tested for whether bonds still join the silica to the hafnia.", "check_against_measurements": "At this dose the method failed its check. With La, Al and Y, mean shifts from the blank were 0.37 V off, where predicting no shift gives 0.29, though the three came out in the measured order. From the stack with no layer, which wasn't the check's zero, they were 0.20 V off. The measured values were interpolated or scaled from other doses, and the other elements and quantities are unchecked at this one. No measured shift was compared for Tl.", "limits": "There is no silicon channel, gate metal or fixed charge, and the layer was put at the interface by hand. The potentials have no explicit long-range electrostatics. PET-MAD's energies favour large dipoles more than r²SCAN's do, so it probably exaggerates differences between layers. The slab's free faces can set its gap. The melt's height is fixed by an assumed volume for each oxide, which the added thickness mostly repeats.", "note": "This is one small glass. Its step scatters from glass to glass by 0.6 to 1.2 V, depending on the layer, so only the mean of many is a prediction. A state's shares are as the DFT code divides it among the atoms, and another division would give other shares.", "zero_of_the_shifts": "The blank only adds HfO₂ to HfO₂, which should shift nothing, yet its vacuum step lies 0.41 ± 0.05 V from that of the stack with no layer, for an unknown cause. So the zero of these shifts is unsure by about that much, and those from the blank were mostly more negative than the measured ones.", "threshold_shift_of_all_cells_V": {"mean": -1.462, "standard_error": 0.076, "cells": 119, "mean_from_the_stack_with_no_layer": -1.042}, "r2SCAN": {"vacuum_step_hafnia_less_silica_eV": -0.137, "slab_gap_eV": 2.844, "highest_filled_state_shares": {"Si": 0.0, "O": 0.63, "Hf": 0.04, "Tl": 0.33}, "lowest_empty_state_shares": {"Si": 0.01, "O": 0.27, "Hf": 0.03, "Tl": 0.69}, "threshold_shift_V": -2.008, "largest_force_left_eV_per_angstrom": 0.067, "dopants": {"Tl": {"effective_coordination_number": 3.15, "oxygen_bond_angstrom": 2.541, "share_of_its_oxygens_on_Si": 0.41, "share_of_its_oxygens_on_Hf": 0.62}}, "Si_O_Si_bridges": 45, "oxygens_on_one_Si": 6, "O_O_bonds": 0}, "structure_from_the_learned_potentials": {"cell_angstrom": [10.5, 10.5, 30.0], "elements": "Si O O Si O O Si O O O O O O O O O O O Si Si O Si O O O O Si Si O O Si O O Si Si O Si O Si Si O O O O Si Si O O O O O O O Si Si O O O Si Si Si O O Si O O O Si O O O Si O Hf Hf O Hf O O O Hf O O Hf O O O O O O Hf Hf Hf O O O O Hf O Hf Hf O O Hf Hf O O Hf O Hf Hf O Hf O Hf O Hf O O O O O Hf O O Hf O O O Hf O O O O O O O O O O O Hf O Hf Tl O O Tl Tl Tl O O Tl Tl Tl Tl Tl O Tl O Tl Tl", "tags": "110110010111001001101111011001000100010100000111100100100011011010001010111222122112212221121211222211121221122221121111221122121121211221221112111111111111111111", "positions_angstrom": [[4.074, 9.934, 11.349], [3.607, 6.711, 9.66], [6.627, 9.704, 5.29], [2.229, 1.87, 12.115], [8.175, 3.298, 12.117], [6.718, 4.893, 7.484], [4.509, 2.993, 8.197], [5.875, 2.942, 9.072], [7.6, 8.615, 7.582], [3.495, 0.892, 11.678], [7.071, 0.874, 12.932], [7.703, 8.613, 12.592], [5.556, 5.339, 5.147], [1.045, 4.351, 5.808], [4.406, 9.88, 9.76], [8.348, 3.036, 8.147], [1.243, 9.675, 5.421], [7.524, 4.734, 10.015], [7.278, 7.168, 11.821], [0.204, 8.68, 6.197], [3.015, 8.697, 11.515], [9.419, 0.309, 10.335], [5.276, 9.612, 12.402], [6.093, 6.474, 12.624], [4.457, 6.346, 7.266], [0.13, 9.707, 10.325], [2.618, 7.234, 10.85], [7.862, 9.688, 6.367], [9.864, 2.401, 6.11], [10.068, 4.072, 10.434], [4.021, 10.445, 8.307], [7.293, 3.114, 5.699], [2.915, 6.08, 5.174], [0.37, 2.813, 9.668], [3.371, 5.82, 8.329], [4.822, 3.277, 6.618], [7.117, 3.914, 8.728], [1.237, 7.444, 10.019], [1.555, 5.878, 6.063], [8.427, 1.814, 12.857], [3.652, 4.265, 8.746], [3.831, 10.454, 5.186], [1.917, 5.953, 7.644], [3.85, 1.557, 8.396], [6.113, 4.17, 6.145], [6.71, 9.796, 13.22], [8.112, 10.032, 9.759], [8.577, 6.039, 11.849], [9.306, 0.865, 11.84], [1.891, 1.73, 6.039], [5.171, 9.845, 7.325], [1.54, 2.353, 10.68], [8.015, 0.734, 6.855], [0.844, 2.901, 6.544], [8.657, 4.541, 11.155], [9.223, 9.119, 5.689], [2.683, 10.059, 7.471], [0.941, 3.118, 8.157], [0.17, 8.403, 9.327], [7.866, 8.493, 9.203], [2.395, 0.167, 5.984], [2.582, 6.186, 12.036], [1.315, 0.961, 13.083], [8.362, 2.306, 6.676], [9.251, 7.649, 9.373], [4.749, 7.971, 5.267], [0.517, 7.113, 5.806], [4.431, 6.442, 5.652], [6.92, 7.688, 10.266], [0.293, 8.938, 7.804], [9.884, 1.544, 9.434], [5.069, 9.499, 5.726], [7.603, 1.925, 20.018], [5.908, 2.869, 19.845], [8.847, 0.548, 19.39], [3.708, 9.165, 23.034], [4.825, 7.416, 23.323], [6.19, 0.413, 24.795], [6.285, 4.329, 18.577], [3.706, 5.67, 23.034], [4.823, 0.415, 23.32], [10.466, 3.842, 21.189], [10.302, 1.845, 18.994], [7.489, 9.159, 24.423], [3.708, 2.167, 23.032], [4.41, 9.953, 16.651], [8.958, 5.662, 23.034], [6.234, 2.159, 22.836], [8.633, 0.409, 24.845], [4.778, 4.117, 21.076], [8.934, 7.738, 19.346], [2.24, 9.163, 24.427], [3.797, 5.884, 20.485], [3.384, 3.917, 24.846], [2.726, 3.183, 12.891], [2.236, 4.771, 19.85], [8.633, 3.908, 24.844], [4.823, 3.918, 23.32], [8.638, 7.411, 24.851], [7.485, 2.158, 24.421], [3.7, 0.419, 19.543], [5.401, 9.275, 18.836], [9.035, 2.1, 14.283], [2.238, 2.166, 24.422], [3.701, 8.214, 17.564], [0.942, 3.916, 24.796], [8.96, 9.159, 23.034], [1.197, 9.081, 20.652], [2.609, 9.276, 18.968], [10.077, 7.411, 23.326], [10.073, 3.91, 23.321], [0.989, 9.154, 22.843], [7.488, 5.66, 24.423], [10.207, 0.377, 21.154], [6.095, 8.955, 20.687], [3.389, 7.418, 24.853], [0.949, 1.997, 20.622], [10.339, 9.208, 19.048], [6.608, 9.598, 14.824], [5.024, 0.208, 21.08], [6.236, 9.157, 22.839], [6.196, 7.411, 24.797], [6.458, 9.474, 16.918], [7.373, 5.46, 16.311], [6.192, 3.914, 24.794], [2.237, 5.666, 24.426], [4.864, 7.453, 21.251], [0.984, 2.159, 22.838], [2.142, 7.197, 20.717], [0.642, 5.673, 20.595], [6.236, 5.661, 22.838], [7.984, 9.372, 20.299], [0.986, 5.66, 22.841], [7.063, 6.965, 19.761], [2.243, 0.266, 21.02], [3.384, 0.417, 24.845], [8.957, 2.158, 23.03], [7.838, 0.213, 17.644], [0.946, 7.41, 24.802], [0.942, 0.415, 24.796], [5.457, 7.559, 16.625], [6.405, 6.278, 17.886], [2.496, 2.038, 19.349], [10.074, 0.41, 23.321], [7.748, 4.859, 20.977], [2.273, 7.756, 16.398], [4.354, 6.437, 18.649], [6.363, 4.407, 14.457], [0.661, 2.034, 15.155], [4.215, 1.216, 15.105], [7.868, 7.939, 17.533], [9.902, 6.0, 19.048], [0.536, 9.243, 13.012], [2.983, 3.66, 17.709], [4.14, 7.448, 14.128], [8.607, 3.322, 17.355], [0.628, 9.405, 16.665], [4.934, 1.756, 18.62], [8.883, 7.003, 15.392], [10.106, 7.501, 21.172], [4.576, 4.423, 11.584], [1.075, 4.9, 13.26]]}, "structure_after_r2SCAN": {"cell_angstrom": [10.5, 10.5, 30.0], "elements": "Si O O Si O O Si O O O O O O O O O O O Si Si O Si O O O O Si Si O O Si O O Si Si O Si O Si Si O O O O Si Si O O O O O O O Si Si O O O Si Si Si O O Si O O O Si O O O Si O Hf Hf O Hf O O O Hf O O Hf O O O O O O Hf Hf Hf O O O O Hf O Hf Hf O O Hf Hf O O Hf O Hf Hf O Hf O Hf O Hf O O O O O Hf O O Hf O O O Hf O O O O O O O O O O O Hf O Hf Tl O O Tl Tl Tl O O Tl Tl Tl Tl Tl O Tl O Tl Tl", "tags": "110110010111001001101111011001000100010100000111100100100011011010001010111222122112212221121211222211121221122221121111221122121121211221221112111111111111111111", "positions_angstrom": [[4.009, 9.88, 11.316], [3.602, 6.703, 9.658], [6.627, 9.704, 5.29], [2.182, 1.809, 12.131], [8.167, 3.26, 12.041], [6.718, 4.893, 7.484], [4.509, 2.993, 8.197], [5.878, 2.936, 9.062], [7.6, 8.615, 7.582], [3.441, 0.827, 11.68], [7.045, 0.813, 12.816], [7.71, 8.571, 12.475], [5.556, 5.339, 5.147], [1.045, 4.351, 5.808], [4.353, 9.837, 9.736], [8.348, 3.036, 8.147], [1.243, 9.675, 5.421], [7.53, 4.739, 10.001], [7.296, 7.105, 11.751], [0.204, 8.68, 6.197], [2.954, 8.642, 11.49], [9.428, 0.28, 10.312], [5.269, 9.526, 12.258], [6.133, 6.381, 12.546], [4.457, 6.346, 7.266], [0.13, 9.672, 10.315], [2.568, 7.174, 10.832], [7.862, 9.688, 6.367], [9.864, 2.401, 6.11], [10.07, 4.037, 10.392], [4.021, 10.445, 8.307], [7.293, 3.114, 5.699], [2.915, 6.08, 5.174], [0.371, 2.777, 9.662], [3.371, 5.82, 8.329], [4.822, 3.277, 6.618], [7.117, 3.914, 8.728], [1.214, 7.392, 9.972], [1.555, 5.878, 6.063], [8.383, 1.777, 12.79], [3.652, 4.265, 8.746], [3.831, 10.454, 5.186], [1.917, 5.953, 7.644], [3.85, 1.557, 8.396], [6.113, 4.17, 6.145], [6.681, 9.735, 13.073], [8.115, 10.002, 9.75], [8.629, 6.02, 11.798], [9.309, 0.853, 11.804], [1.891, 1.73, 6.039], [5.171, 9.845, 7.325], [1.532, 2.308, 10.677], [8.015, 0.734, 6.855], [0.844, 2.901, 6.544], [8.678, 4.518, 11.119], [9.223, 9.119, 5.689], [2.683, 10.059, 7.471], [0.941, 3.118, 8.157], [0.16, 8.376, 9.317], [7.86, 8.466, 9.191], [2.395, 0.167, 5.984], [2.49, 6.081, 11.966], [1.24, 0.887, 13.052], [8.362, 2.306, 6.676], [9.244, 7.624, 9.346], [4.749, 7.971, 5.267], [0.517, 7.113, 5.806], [4.431, 6.442, 5.652], [6.905, 7.624, 10.202], [0.293, 8.938, 7.804], [9.896, 1.501, 9.39], [5.069, 9.499, 5.726], [7.307, 1.746, 19.63], [5.57, 2.613, 19.431], [8.562, 0.358, 19.059], [3.411, 8.95, 22.656], [4.529, 7.202, 22.944], [5.894, 0.199, 24.417], [5.959, 4.083, 18.202], [3.41, 5.456, 22.656], [4.526, 0.201, 22.942], [10.183, 3.62, 20.799], [10.069, 1.605, 18.629], [7.192, 8.944, 24.045], [3.411, 1.953, 22.654], [4.111, 9.662, 16.271], [8.662, 5.448, 22.656], [5.938, 1.945, 22.458], [8.336, 0.195, 24.467], [4.473, 3.89, 20.68], [8.645, 7.532, 19.014], [1.944, 8.949, 24.049], [3.497, 5.672, 20.16], [3.087, 3.703, 24.468], [2.696, 3.107, 12.921], [1.925, 4.582, 19.464], [8.336, 3.693, 24.466], [4.526, 3.704, 22.942], [8.341, 7.197, 24.473], [7.189, 1.944, 24.043], [3.422, 0.183, 19.158], [5.066, 9.066, 18.51], [8.929, 2.086, 14.236], [1.941, 1.951, 24.044], [3.408, 7.945, 17.231], [0.645, 3.701, 24.418], [8.663, 8.944, 22.656], [0.906, 8.872, 20.293], [2.294, 9.068, 18.575], [9.78, 7.196, 22.948], [9.776, 3.696, 22.943], [0.692, 8.94, 22.465], [7.192, 5.446, 24.045], [9.934, 0.166, 20.784], [5.812, 8.746, 20.341], [3.093, 7.203, 24.475], [0.7, 1.789, 20.261], [10.046, 8.991, 18.684], [6.509, 9.464, 14.646], [4.746, 0.029, 20.691], [5.94, 8.943, 22.461], [5.899, 7.197, 24.418], [6.208, 9.25, 16.663], [7.168, 5.283, 16.037], [5.895, 3.7, 24.416], [1.941, 5.452, 24.048], [4.564, 7.249, 20.875], [0.688, 1.945, 22.46], [1.841, 6.99, 20.364], [0.334, 5.462, 20.232], [5.939, 5.446, 22.46], [7.695, 9.177, 19.951], [0.689, 5.445, 22.462], [6.778, 6.753, 19.439], [1.966, 0.046, 20.63], [3.087, 0.202, 24.467], [8.661, 1.944, 22.652], [7.565, 0.013, 17.337], [0.65, 7.196, 24.423], [0.646, 0.201, 24.418], [5.196, 7.318, 16.325], [6.129, 6.042, 17.582], [2.283, 1.872, 19.014], [9.777, 0.195, 22.943], [7.427, 4.604, 20.628], [1.942, 7.44, 16.131], [4.063, 6.195, 18.322], [6.306, 4.047, 14.304], [0.541, 1.848, 15.142], [4.179, 1.314, 15.373], [7.594, 7.736, 17.216], [9.591, 5.773, 18.679], [0.513, 9.126, 12.999], [2.584, 3.582, 17.38], [4.182, 7.382, 13.929], [8.617, 3.36, 17.243], [0.479, 9.285, 16.432], [4.671, 1.477, 18.144], [8.707, 6.816, 15.14], [9.803, 7.29, 20.798], [4.48, 4.34, 11.566], [1.239, 4.938, 13.618]]}, "run_times": ["melt and quench of 2 cells with the learned potential PET-MAD, 64 runs (162 atoms): 2,665 to 5,609 s each on 4 vCPUs (AMD EPYC, Intel Xeon).", "r²SCAN relaxation, 119 runs (162 atoms): 107 to 829 s each on 16 vCPUs (AMD EPYC, Intel Xeon).", "HSE06 single point, 4 runs (162 atoms): 426 to 900 s each on 16 vCPUs (AMD EPYC, Intel Xeon)."]}